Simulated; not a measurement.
{"step": "SiCl4* → SiCl3* + Cl*", "covered_by": "Si*, 16 in the cell, or 15.3 a nm²", "face": "δ-Ni₂Si(100)", "about": "Part of a network of reactions for the thermal atomic layer deposition of Ni2Si on itself. The slab was cut from the crystal at rev-vdW-DF2's lattice (a = 5.016, b = 3.715, c = 7.040 Å), and is 6.9 Å thick, with its lowest 44% of atoms held and Ni outermost. In rev-vdW-DF2 it had the lowest surface energy, by only 1 to 3%, of 57 endings of 9 low-index faces that aren't polar, each in its smallest cell, at chemical potentials midway between those of the film's equilibria with its two neighbouring solids. In rev-vdW-DF2's tests of this slab with Cl, CO and an adatom, a finer k-mesh than the energies' moved an energy of adsorption by up to 0.007 eV (0.5%), a wider cell (where the site was the same) by 0.009 eV (0.7%), and more held layers by 0.07 eV (5.0%), where the percentages are of those energies' mean size. The film is taken to be this form of the crystal, though it may grow in another, or be amorphous.", "method": "Plane-wave PAW DFT in our DFT code. rev-vdW-DF2 made the structures and vibrations, from starts that learned potentials proposed, and r²SCAN+rVV10, optB88-vdW and RPBE are single points on those structures. optB88-vdW is close kin to rev-vdW-DF2, so their agreement shows little. RPBE has no dispersion, so it binds large fragments too weakly, to the slab and to each other. A star marks what is adsorbed. Energies are electronic, with no zero-point energy unless they say so. PET-MAD ran with D3 dispersion. The slab is Ni48Si24, with its lowest 32 atoms held, in a cell of 1.05 nm² by 27.5 Å, with a dipole correction. Its k-mesh is 2×2 shifted for structures and 3×3 for energies, which are extrapolated from a Gaussian smearing of 0.2 eV. Each energy had a search for lower electronic states. rev-vdW-DF2's also tested for a magnet, and the other methods have spin only where it found one. In a bond or a structure the slab's atoms are marked (s) and the layer's (l), and z is from the slab's highest atom under the layer alone. Atoms count as bonded within 1.22 times the sum of their covalent radii plus 0.1 Å, and hollows of different stacking aren't told apart. Wavenumbers are with the slab held still, so by the reduced mass the stretch of a bond to one of its atoms is too low, by up to about half where that atom is much the lighter. The layer is held still too, so the stretch of a heavy atom's bond to one of its light atoms can be several times too low. The layer serves as the surface. Its atoms stay near their places in the lowest arrangement found in which all touch the slab, and none of the slab's moves by over about 1.8 Å. Each energy is taken against that layer alone. Whatever the equation names is added to the whole layer. Whether such a layer would form, or last at a process's temperature, isn't tested here. Each reactant and product is at its lowest found, in a cell of its own with the whole layer. But SiCl4* was sought by landing the free molecule, so a lower form may lie behind a barrier. A path may pass through such a form, and the values still count from the given one.", "the_layer_alone_in_rev-vdW-DF2": {"copies_by_their_bonds": {"Si to 3 Ni and 2 Si": 5, "Si to 1 Ni": 4, "Si to 2 Ni": 3, "Si to 2 Ni and 1 Si": 2, "Si to 3 Ni and 3 Si": 1, "Si to 3 Ni": 1}, "contacts_of_bonding_length_between_copies": {"Si–Si": 23}}, "search": "The learned potential PET-MAD began 18 scans and 40 guesses with the bonds half made, and refined the lowest. DFT tried 2 of its lowest paths, and a lower one may exist. Moves between sites are taken to be faster than the step.", "known_errors": ["Against 15 barriers of small molecules on Ru, Rh, Ir and NiAl, derived from measurements (three are those of functionals that match molecular beams, one of them RPBE), the mean absolute error was 0.41 eV (46% of the mean size) in rev-vdW-DF2, 0.50 (55%) in r²SCAN+rVV10, 0.35 (39%) in optB88-vdW and 0.16 (18%) in RPBE. On average rev-vdW-DF2 put the 7 from the gas 0.56 eV (77%) too low, the 5 splittings on the surface 0.29 eV (31%) too low and the 3 recombinations 0.28 eV (22%) too high. In rev-vdW-DF2, 29 differences between them of over 0.2 eV (0.87 on average) were 58% off, and 86% had the right sign. So rev-vdW-DF2 missed our pass mark (0.2 eV and 25%, with differences under 50% off and 85% right in sign). RPBE met it. Trends between faces are barely tested. No measured case had a halogen, a precursor or a large ligand, or was on Mo or a silicide.", "That check is of clean faces. Among spectators only two values were checked, water's binding among O on Ru and CO's barrier to burning among O on Rh (with 0.44 of a layer, against the measured 0.5), and the mean absolute error was 0.18 eV (20% of the mean size) in rev-vdW-DF2, 0.33 (37%) in r²SCAN+rVV10, 0.18 (21%) in optB88-vdW and 0.27 (30%) in RPBE. These are too few for a pass.", "A lower arrangement may exist. A fragment that is no step's reactant has seldom had such a start.", "Of 161 random states and tops on covered faces, a search twice as long from another seed found one lower by over 0.1 eV for 29 (18%), by 1.12 eV at most, and only a higher one for 25. It found one for 1 of the 2 that had none.", "In 14 random cases with no spin in the narrower cells, VASP's r²SCAN+rVV10 gave the saddles' heights over their two ends within 0.008 eV of this program's on average (1.0% of their mean size), and 0.04 eV at worst."], "outcome": "The top is a saddle that was converged on DFT's forces, with a negative curvature along its mode. DFT relaxations from its two sides gave the structures before and after it. Those could stop at 0.05 eV/Å, so either may be a shelf and no true minimum.", "top_above_the_reactants_eV": {"covered": {"rev-vdW-DF2": 0.68, "r²SCAN+rVV10": 0.83, "optB88-vdW": 0.7, "RPBE": 0.91, "range": "0.23 eV, 29% of their mean size (0.15 eV without RPBE)"}, "clean": {"rev-vdW-DF2": 0.4, "r²SCAN+rVV10": 0.45, "optB88-vdW": 0.44, "RPBE": 0.5}}, "top_above_the_free_molecule_eV": {"covered": {"rev-vdW-DF2": 0.21, "r²SCAN+rVV10": 0.36, "optB88-vdW": 0.1, "RPBE": 1.18, "range": "1.08 eV, 234% of their mean size (0.26 eV without RPBE)", "signs": "agree"}, "clean": {"rev-vdW-DF2": -0.55, "r²SCAN+rVV10": -0.7, "optB88-vdW": -0.55, "RPBE": 0.59}}, "top_above_the_products_eV": {"covered": {"rev-vdW-DF2": 1.58, "r²SCAN+rVV10": 1.6, "optB88-vdW": 1.62, "RPBE": 1.44, "range": "0.18 eV, 12% of their mean size (0.04 eV without RPBE)"}, "clean": {"rev-vdW-DF2": 1.55, "r²SCAN+rVV10": 1.62, "optB88-vdW": 1.54, "RPBE": 1.52}}, "reaction_energy_eV": {"covered": {"rev-vdW-DF2": -0.9, "r²SCAN+rVV10": -0.77, "optB88-vdW": -0.92, "RPBE": -0.53, "range": "0.39 eV, 50% of their mean size (0.15 eV without RPBE)", "signs": "agree"}, "clean": {"rev-vdW-DF2": -1.15, "r²SCAN+rVV10": -1.18, "optB88-vdW": -1.1, "RPBE": -1.02}}, "rise_of_the_top_from_the_clean_face_eV": {"rev-vdW-DF2": 0.76, "r²SCAN+rVV10": 1.06, "optB88-vdW": 0.65, "RPBE": 0.59, "range": "0.47 eV, 61% of their mean size (0.41 eV without RPBE)", "signs": "agree"}, "rates": {"about": "By transition-state theory, at kT/h over the highest in free energy of the top and the two sides, with no tunnelling, diffusion or count of equivalent paths. Where two fragments meet, a constant is per site, and is to be multiplied by both coverages. The adsorbate's atoms vibrate harmonically on a rigid slab, with imaginary modes and those under 50 cm⁻¹ raised to that, which understates the entropy of what is loosely bound. They leave out the layer's own vibrations and the entropy of its arrangements.", "°C": [200, 300, 400], "forward": {"rev-vdW-DF2_zero_point_change_to_the_top_eV": -0.03, "rev-vdW-DF2_prefactor_over_the_top_at_300_°C_per_s": "1.1e+12", "log10_rate_constant_per_s": {"rev-vdW-DF2": [5.0, 6.3, 7.2], "r²SCAN+rVV10": [3.5, 5.0, 6.1], "optB88-vdW": [4.9, 6.2, 7.1], "RPBE": [2.7, 4.3, 5.5], "range": [2.3, 2.0, 1.7], "range_without_RPBE": [1.5, 1.3, 1.1]}}, "backward": {"rev-vdW-DF2_zero_point_change_to_the_top_eV": -0.01, "rev-vdW-DF2_prefactor_over_the_top_at_300_°C_per_s": "2.5e+12", "log10_rate_constant_per_s": {"rev-vdW-DF2": [-4.3, -1.4, 0.7], "r²SCAN+rVV10": [-4.5, -1.5, 0.5], "optB88-vdW": [-4.7, -1.7, 0.4], "RPBE": [-2.8, -0.1, 1.7], "range": [1.9, 1.6, 1.3], "range_without_RPBE": [0.4, 0.3, 0.3]}}, "from_the_gas": {"about": "Of an ideal gas that is trapped at every collision, and then either leaves or takes this step, on 15 sites a nm².", "collisions_per_site_and_s_at_10_Pa": [6200.0, 5600.0, 5200.0], "log10_chance_per_collision": {"rev-vdW-DF2": [-6.3, -5.7, -5.2], "r²SCAN+rVV10": [-7.8, -7.0, -6.3], "optB88-vdW": [-5.1, -4.7, -4.4], "RPBE": [-16.6, -14.2, -12.5], "range": [11.5, 9.5, 8.1], "range_without_RPBE": [2.7, 2.3, 1.9]}}}, "in_rev-vdW-DF2": {"apart": {"SiCl4*": "no bond to the slab", "Cl*": "Cl to 1 Si", "SiCl3*": "Si to 1 Si"}, "along_the_path": {"before": {"eV_against_the_top_on_the_structures_mesh": -0.56, "parting_Si2–Cl5_Å": 2.05, "bonded": "no bond to the slab"}, "top": {"eV_against_the_top_on_the_structures_mesh": 0.0, "parting_Si2–Cl5_Å": 2.22, "bonded": "Si to 1 Si"}, "after": {"eV_against_the_top_on_the_structures_mesh": -1.25, "parting_Si2–Cl5_Å": 3.76, "bonded": "Si to 1 Si; Cl to 1 Si"}}, "at_the_top": {"bonds_to_the_slab_Å": {"Si2–Si(l)": [2.56]}, "own_bonds_Å": {"Cl1–Si2": 2.14, "Si2–Cl3": 2.08, "Si2–Cl4": 2.1, "Si2–Cl5": 2.22}, "bader_charge_e": -0.38, "bader_charges_e": {"Cl1": -0.7, "Si2": 2.46, "Cl3": -0.72, "Cl4": -0.71, "Cl5": -0.71}, "work_function_eV": {"the_layer_alone": 4.84, "with_it": 5.74}, "wavenumbers_cm-1": "34i 28 33 43 68 90 128 144 185 204 225 283 428 467 514", "structure_Å": "Cl1 0.00 0.00 4.89; Si2 -0.17 -2.12 4.70; Cl3 1.61 -3.01 5.30; Cl4 -1.37 -2.34 6.41; Cl5 -1.39 -3.61 3.60; Si(l) 0.68 -1.66 2.33"}}, "notes": ["SiCl4* is bound differently on the clean face (Cl to 1 Ni (×2)), so the two faces' values are of unlike states.", "SiCl4* is taken as it lands from the gas, with no full bond from its Si to the slab. A form with one may be much lower, and may be the one in which it lands on another face.", "On the clean face, the saddle's mode hardly changes the reacting Si–Cl distance, so it's mainly another motion, such as a turn, a slide or an approach to the slab.", "The two faces' tops are bound in unlike ways, so their difference includes a change of path.", "In RPBE the reactant lies above the free molecule at this structure, so barriers and rates from that state mean little there."], "run_times": ["a search for a fragment's layers with the learned potential PET-MAD (97 atoms): 3,870 s on 16 vCPUs (AMD EPYC).", "anneals by molecular dynamics, and relaxations with a learned potential, and not DFT (88 atoms): 92 s on one shared H100.", "relaxations with a learned potential, and not DFT (88 atoms): 1 s on one shared H100.", "rev-vdW-DF2 relaxation of a slab in our DFT code, 4 runs (88 atoms): 44 to 94 s each on 16 vCPUs (AMD EPYC).", "rev-vdW-DF2 single point on a slab in our DFT code, with a search for lower electronic states, 4 runs (88 to 93 atoms): 26 to 399 s each on 16 vCPUs (AMD EPYC, Intel Xeon).", "a search for a fragment's poses with the learned potential PET-MAD (93 atoms): 691 s on 16 vCPUs (AMD EPYC).", "a search for a step's saddles with the learned potential PET-MAD (93 atoms): 1,132 s on 16 vCPUs (Intel Xeon).", "rev-vdW-DF2 search for a saddle and its ends in our DFT code, with the learned potential PET-MAD choosing the steps (93 atoms): 610 s on 16 vCPUs (AMD EPYC).", "r²SCAN+rVV10 single point on a slab in our DFT code, with a search for lower electronic states, 2 runs (88 to 93 atoms): 148 to 171 s each on 16 vCPUs (AMD EPYC).", "optB88-vdW single point on a slab in our DFT code, with a search for lower electronic states, 2 runs (88 to 93 atoms): 91 to 98 s each on 16 vCPUs (Intel Xeon).", "RPBE single point on a slab in our DFT code, with a search for lower electronic states, 2 runs (88 to 93 atoms): 58 to 87 s each on 16 vCPUs (AMD EPYC, Intel Xeon).", "rev-vdW-DF2 force constants of an adsorbate by finite differences in our DFT code (93 atoms): 523 s on 16 vCPUs (AMD EPYC)."]}